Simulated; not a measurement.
{"formula": "ZnGeO3", "space_group": "R3c", "property": "electric field gradients and quadrupole couplings", "method": {"name": "r²SCAN", "program": "dft", "known_error": "In our tests on 74 crystals, 83 quadrupole couplings of various elements lay typically 10% from the measured ones, and within 25% four times in five, though small ones can be far off."}, "notes": ["The gradients are for atoms at rest. Vzz is the tensor's principal value of largest size. A coupling is the size of eQVzz/h, for the isotope's tabulated quadrupole moment Q (Stone, IAEA, INDC(NDS)-0833, 2021).", "The remaining notes are on the crystal's structure and ground state.", "The gap of an oxide of Zn, Cd, In or tetravalent Sn in r²SCAN is often half the real one."], "caution": "Some of these results are doubtful; see the notes after them.", "values": {"sites": {"Zn": {"Vzz_1e21_V_per_m2": 6.91, "asymmetry": 0.0, "Vzz_axis": "along c", "isotope": "67Zn", "quadrupole_coupling_size_MHz": 20.4, "highest_NQR_line_MHz": 6.11}, "Ge": {"Vzz_1e21_V_per_m2": 0.56, "asymmetry": 0.0, "isotope": "73Ge", "quadrupole_coupling_size_MHz": 2.64, "highest_NQR_line_MHz": 0.44}, "O": {"Vzz_1e21_V_per_m2": 9.14, "asymmetry": 0.8, "isotope": "17O", "quadrupole_coupling_size_MHz": 5.66, "highest_NQR_line_MHz": 1.55}}}, "structure": {"cell": {"a": 5.016, "c": 13.052}, "sites": [["Zn", "6a", 0, 0, 0], ["Ge", "6a", 0, 0, 0.2238], ["O", "18b", 0.0542, 0.345, 0.2967]], "relaxed_in": "r²SCAN", "starting_structure": "a calculated one from the Open Quantum Materials Database"}, "ground_state": {"method": "r²SCAN", "program": "dft", "energy_above_hull_meV_per_atom": 81, "magnetic_order": "none"}, "notes_on_the_results": {"notes": ["Where the asymmetry is near 1, Vzz's sign and axis say little.", "The remaining notes are on the crystal's structure and ground state.", "Another structure of this formula, one from the Materials Project in space group R-3, lies 65 meV per atom below the crystal."]}, "run_times": {"this_property": ["r²SCAN single point with electric field gradients (10 atoms, 432 k-points): 4 s on 4 vCPUs (AMD EPYC)."]}}